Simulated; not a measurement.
{"formula": "C19H18FNO", "space_group": "P2_1", "property": "electric field gradients and quadrupole couplings", "method": {"name": "r²SCAN+rVV10", "program": "dft", "known_error": "In our tests on 74 crystals, 83 quadrupole couplings of various elements lay typically 10% from the measured ones, and within 25% four times in five, though small ones can be far off."}, "notes": ["The gradients are for atoms at rest. Vzz is the tensor's principal value of largest size. A coupling is the size of eQVzz/h, for the isotope's tabulated quadrupole moment Q (Stone, IAEA, INDC(NDS)-0833, 2021). A site's number counts its element's sites in the structure's order.", "Our tests had no ²H, and no ¹⁴N in a molecule. Where water or a CH₃, NH₃ or NH₄ group turns, a measured coupling is an average, and can be far smaller.", "The remaining notes are on the crystal's structure and ground state.", "In a crystal of molecules, the gap in r²SCAN+rVV10 was typically 35 to 45% narrower than by G₀W₀ in our tests."], "caution": "Some of these results are doubtful; see the notes after them.", "values": {"sites": {"C1": {"Vzz_1e21_V_per_m2": 2.98, "asymmetry": 0.18}, "C2": {"Vzz_1e21_V_per_m2": 3.02, "asymmetry": 0.09}, "C3": {"Vzz_1e21_V_per_m2": 2.47, "asymmetry": 0.57}, "C4": {"Vzz_1e21_V_per_m2": 3.19, "asymmetry": 0.08}, "C5": {"Vzz_1e21_V_per_m2": 3.11, "asymmetry": 0.09}, "C6": {"Vzz_1e21_V_per_m2": 3.3, "asymmetry": 0.62}, "C7": {"Vzz_1e21_V_per_m2": -2.45, "asymmetry": 0.71}, "C8": {"Vzz_1e21_V_per_m2": 2.97, "asymmetry": 0.09}, "C9": {"Vzz_1e21_V_per_m2": 2.78, "asymmetry": 0.23}, "C10": {"Vzz_1e21_V_per_m2": 5.53, "asymmetry": 0.16}, "C11": {"Vzz_1e21_V_per_m2": 2.93, "asymmetry": 0.15}, "C12": {"Vzz_1e21_V_per_m2": 2.25, "asymmetry": 0.57}, "C13": {"Vzz_1e21_V_per_m2": 0.6, "asymmetry": 0.9}, "C14": {"Vzz_1e21_V_per_m2": 3.07, "asymmetry": 0.09}, "C15": {"Vzz_1e21_V_per_m2": -0.85, "asymmetry": 0.88}, "C16": {"Vzz_1e21_V_per_m2": 0.84, "asymmetry": 0.53}, "C17": {"Vzz_1e21_V_per_m2": 3.06, "asymmetry": 0.14}, "C18": {"Vzz_1e21_V_per_m2": 3.21, "asymmetry": 0.13}, "C19": {"Vzz_1e21_V_per_m2": 3.49, "asymmetry": 0.03}, "H1": {"Vzz_1e21_V_per_m2": 2.91, "asymmetry": 0.05, "isotope": "2H", "quadrupole_coupling_size_MHz": 0.201, "highest_NQR_line_MHz": 0.153}, "H2": {"Vzz_1e21_V_per_m2": 3.57, "asymmetry": 0.18, "isotope": "2H", "quadrupole_coupling_size_MHz": 0.247, "highest_NQR_line_MHz": 0.196}, "H3": {"Vzz_1e21_V_per_m2": 2.77, "asymmetry": 0.06, "isotope": "2H", "quadrupole_coupling_size_MHz": 0.192, "highest_NQR_line_MHz": 0.146}, "H4": {"Vzz_1e21_V_per_m2": 2.83, "asymmetry": 0.07, "isotope": "2H", "quadrupole_coupling_size_MHz": 0.195, "highest_NQR_line_MHz": 0.15}, "H5": {"Vzz_1e21_V_per_m2": 2.9, "asymmetry": 0.06, "isotope": "2H", "quadrupole_coupling_size_MHz": 0.2, "highest_NQR_line_MHz": 0.153}, "H6": {"Vzz_1e21_V_per_m2": 2.91, "asymmetry": 0.07, "isotope": "2H", "quadrupole_coupling_size_MHz": 0.201, "highest_NQR_line_MHz": 0.154}, "H7": {"Vzz_1e21_V_per_m2": 2.86, "asymmetry": 0.06, "isotope": "2H", "quadrupole_coupling_size_MHz": 0.197, "highest_NQR_line_MHz": 0.151}, "H8": {"Vzz_1e21_V_per_m2": 2.88, "asymmetry": 0.05, "isotope": "2H", "quadrupole_coupling_size_MHz": 0.199, "highest_NQR_line_MHz": 0.152}, "H9": {"Vzz_1e21_V_per_m2": 2.74, "asymmetry": 0.02, "isotope": "2H", "quadrupole_coupling_size_MHz": 0.189, "highest_NQR_line_MHz": 0.143}, "H10": {"Vzz_1e21_V_per_m2": 2.71, "asymmetry": 0.03, "isotope": "2H", "quadrupole_coupling_size_MHz": 0.187, "highest_NQR_line_MHz": 0.142}, "H11": {"Vzz_1e21_V_per_m2": 2.87, "asymmetry": 0.06, "isotope": "2H", "quadrupole_coupling_size_MHz": 0.199, "highest_NQR_line_MHz": 0.152}, "H12": {"Vzz_1e21_V_per_m2": 2.89, "asymmetry": 0.06, "isotope": "2H", "quadrupole_coupling_size_MHz": 0.2, "highest_NQR_line_MHz": 0.153}, "H13": {"Vzz_1e21_V_per_m2": 2.8, "asymmetry": 0.06, "isotope": "2H", "quadrupole_coupling_size_MHz": 0.193, "highest_NQR_line_MHz": 0.148}, "H14": {"Vzz_1e21_V_per_m2": 2.74, "asymmetry": 0.03, "isotope": "2H", "quadrupole_coupling_size_MHz": 0.189, "highest_NQR_line_MHz": 0.144}, "H15": {"Vzz_1e21_V_per_m2": 2.67, "asymmetry": 0.02, "isotope": "2H", "quadrupole_coupling_size_MHz": 0.184, "highest_NQR_line_MHz": 0.139}, "H16": {"Vzz_1e21_V_per_m2": 2.88, "asymmetry": 0.04, "isotope": "2H", "quadrupole_coupling_size_MHz": 0.199, "highest_NQR_line_MHz": 0.151}, "H17": {"Vzz_1e21_V_per_m2": 2.7, "asymmetry": 0.01, "isotope": "2H", "quadrupole_coupling_size_MHz": 0.187, "highest_NQR_line_MHz": 0.141}, "H18": {"Vzz_1e21_V_per_m2": 2.78, "asymmetry": 0.03, "isotope": "2H", "quadrupole_coupling_size_MHz": 0.192, "highest_NQR_line_MHz": 0.146}, "O": {"Vzz_1e21_V_per_m2": -15.3, "asymmetry": 0.15, "isotope": "17O", "quadrupole_coupling_size_MHz": 9.46, "highest_NQR_line_MHz": 2.83}, "N": {"Vzz_1e21_V_per_m2": -7.76, "asymmetry": 0.18, "Vzz_axis": "at 84° to the line to its nearest atom, an H", "isotope": "14N", "quadrupole_coupling_size_MHz": 3.84, "highest_NQR_line_MHz": 3.06}, "F": {"Vzz_1e21_V_per_m2": 27.2, "asymmetry": 0.05}}}, "structure": {"cell": {"a": 7.723, "b": 10.284, "c": 9.175, "beta": 95.05}, "sites": [["C", "2a", 0.0039, 0, 0.3422], ["C", "2a", 0.0442, 0.3436, 0.9055], ["C", "2a", 0.0938, 0.9316, 0.109], ["C", "2a", 0.1173, 0.0097, 0.2335], ["C", "2a", 0.1335, 0.4122, 0.672], ["C", "2a", 0.1338, 0.426, 0.2858], ["C", "2a", 0.1539, 0.8942, 0.8468], ["C", "2a", 0.1572, 0.3338, 0.7957], ["C", "2a", 0.2083, 0.7843, 0.7878], ["C", "2a", 0.2238, 0.942, 0.9953], ["C", "2a", 0.2256, 0.6518, 0.3749], ["C", "2a", 0.2668, 0.5256, 0.3339], ["C", "2a", 0.3407, 0.6963, 0.8647], ["C", "2a", 0.3565, 0.7355, 0.4304], ["C", "2a", 0.3777, 0.7311, 0.026], ["C", "2a", 0.3963, 0.8777, 0.0443], ["C", "2a", 0.4292, 0.0703, 0.6015], ["C", "2a", 0.4405, 0.4859, 0.3448], ["C", "2a", 0.4713, 0.1945, 0.5557], ["H", "2a", 0.0214, 0.0633, 0.4369], ["H", "2a", 0.0226, 0.0672, 0.8116], ["H", "2a", 0.0643, 0.283, 1.0025], ["H", "2a", 0.0918, 0.6853, 0.3672], ["H", "2a", 0.1511, 0.7553, 0.6808], ["H", "2a", 0.2232, 0.4066, 0.588], ["H", "2a", 0.2215, 0.0804, 0.2441], ["H", "2a", 0.2645, 0.2656, 0.8077], ["H", "2a", 0.27, 0.6975, 0.0862], ["H", "2a", 0.2953, 0.5957, 0.8524], ["H", "2a", 0.2946, 0.0388, 0.5944], ["H", "2a", 0.3231, 0.8326, 0.4639], ["H", "2a", 0.3699, 0.2574, 0.5065], ["H", "2a", 0.4348, 0.9048, 0.1578], ["H", "2a", 0.4614, 0.7, 0.8094], ["H", "2a", 0.4708, 0.3882, 0.3112], ["H", "2a", 0.4948, 0.9152, 0.9761], ["H", "2a", 0.4939, 0.6813, 0.0729], ["O", "2a", 0.162, 0.3099, 0.3062], ["N", "2a", 0.0195, 0.9727, 0.7807], ["F", "2a", 0.2566, 0.0784, 0.9785]], "relaxed_in": "r²SCAN+rVV10", "starting_structure": "a measured one from the Crystallography Open Database"}, "ground_state": {"method": "r²SCAN+rVV10", "program": "dft", "energy_above_hull_meV_per_atom": 186, "magnetic_order": "none"}, "notes_on_the_results": {"notes": ["By Löwdin's projections, N's p orbital along the axis of Vzz holds 1.62 electrons, and the two across it 1.23 each on average. These counts move charge from anions to cations, so they compare only between sites with like neighbours, and to about 0.03 electron. In our tests such counts followed large changes of a gradient, but not always those of about 10%.", "Where the asymmetry is near 1, Vzz's sign and axis say little."]}, "run_times": {"this_property": ["r²SCAN+rVV10 single point with electric field gradients (80 atoms, 60 k-points): 43 s on 16 vCPUs (Intel Xeon).", "r²SCAN+rVV10 single point (80 atoms, 60 k-points): 75 s on 16 vCPUs (Intel Xeon).", "Together these used 31 vCPU-minutes."]}}